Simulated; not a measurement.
{"material": "amorphous La₅₅Si₄₅ oxide", "nominal_atomic_percent": {"La": 20.18, "O": 63.3, "Si": 16.51}, "how_its_cells_were_made": "The learned potential PET-MAD-S 1.6 cooled 6 melts of about 99 atoms (starting temperature 3600 to 4100 K) at 80 to 91 K/ps, with its pressure corrected to DFT's, to 45% of their starting temperature, and then to 300 K in a few ps. VASP, in r²SCAN+rVV10 without spin, then relaxed each glass's atoms and volume at 0 K. Springs kept the hot anions from pairing. So fast a quench leaves more disorder than a real glass has, and the composition may really crystallise or unmix.", "cell": "Number 5 of 6. One cell's values scatter about the glass's.", "atoms_in_the_cell": {"La": 20, "O": 64, "Si": 17}, "structure": {"method": "A learned potential's quench, last relaxed in r²SCAN+rVV10 by our DFT code.", "cubic_cell_side_angstrom": 11.323, "positions_angstrom": {"La": [[2.44, 10.1, 3.42], [10.52, 0.17, 6.89], [7.15, 2.25, 2.76], [11.0, 5.7, 7.34], [10.67, 9.07, 10.74], [10.62, 4.21, 2.27], [3.49, 3.4, 2.05], [1.61, 5.98, 11.03], [3.34, 1.09, 7.52], [9.67, 2.59, 10.39], [4.23, 0.26, 11.25], [8.08, 6.27, 4.67], [5.08, 8.22, 5.55], [6.67, 8.14, 10.95], [1.95, 5.99, 4.33], [7.15, 5.7, 8.21], [4.73, 6.59, 2.37], [7.87, 9.84, 3.35], [4.88, 3.91, 5.78], [6.93, 0.48, 8.03]], "O": [[6.83, 3.54, 7.4], [3.56, 9.6, 1.25], [0.27, 0.44, 2.61], [11.1, 7.81, 1.39], [8.88, 7.24, 7.2], [8.63, 10.05, 7.82], [2.26, 5.49, 1.85], [6.65, 0.29, 4.21], [4.9, 10.28, 7.7], [2.55, 2.26, 5.66], [9.0, 4.57, 6.31], [10.18, 9.16, 6.06], [0.4, 8.62, 3.85], [0.28, 10.33, 8.89], [1.83, 5.95, 8.49], [4.09, 7.21, 0.17], [1.78, 8.4, 10.89], [3.51, 8.06, 7.86], [9.64, 2.22, 3.04], [0.06, 1.7, 5.0], [9.47, 4.72, 9.07], [3.44, 6.04, 6.27], [5.55, 2.09, 0.49], [6.24, 6.12, 6.05], [3.15, 4.14, 10.65], [2.47, 0.46, 9.62], [0.76, 4.23, 5.83], [0.1, 1.56, 8.96], [10.9, 6.91, 9.66], [7.51, 2.04, 9.79], [7.72, 0.28, 1.57], [5.89, 4.3, 2.08], [3.34, 8.01, 3.92], [0.22, 2.48, 0.79], [6.25, 7.89, 3.57], [8.4, 6.75, 10.26], [1.19, 10.19, 5.71], [8.47, 9.35, 0.61], [5.31, 1.34, 6.24], [10.95, 6.14, 3.56], [7.24, 3.29, 4.9], [0.59, 0.02, 11.31], [6.81, 6.37, 1.03], [5.67, 4.0, 9.91], [8.34, 4.99, 2.73], [5.11, 1.44, 9.36], [2.51, 1.12, 1.48], [3.74, 3.37, 8.05], [3.99, 4.88, 3.87], [6.04, 8.07, 8.65], [7.52, 8.9, 5.69], [8.04, 3.78, 0.55], [4.19, 9.35, 10.1], [0.8, 7.41, 6.11], [9.68, 11.19, 4.39], [4.19, 10.77, 4.72], [10.52, 5.07, 0.07], [4.76, 1.97, 3.7], [9.22, 7.99, 3.38], [4.4, 5.76, 8.75], [9.26, 0.15, 10.62], [6.64, 10.65, 10.63], [8.71, 1.81, 6.81], [1.38, 3.38, 3.47]], "Si": [[0.87, 0.3, 9.67], [1.23, 2.91, 5.02], [4.11, 4.24, 9.36], [10.71, 7.63, 2.93], [8.71, 8.8, 6.78], [3.19, 6.42, 7.81], [7.3, 4.9, 1.46], [0.36, 8.82, 5.52], [5.18, 0.74, 4.71], [9.76, 5.88, 10.2], [6.05, 2.46, 10.3], [0.9, 1.09, 1.22], [4.68, 8.95, 8.57], [10.5, 1.05, 3.73], [8.03, 3.24, 6.32], [8.03, 10.89, 0.15], [3.3, 8.6, 11.31]]}}, "density": {"method": "The volume that VASP's r²SCAN+rVV10 gave after the learned potential's quench.", "known_error": "It was 4% from the measured density (root mean square) in 45 oxide glasses and dense films.", "g_per_cm3": 4.9}, "thermal_conductivity": {"method": "Calculated by the harmonic theory of Allen and Feldman, in r²SCAN+rVV10 without spin, by our plane-wave PAW DFT code. That relaxed the cell's atoms again at its volume, to 0.003 eV/Å, and found its force constants by perturbation theory, at 500 eV and Γ. They were interpolated to 4×4×4 wavevectors, with the long-ranged forces of the Born charges. A mode's diffusivity sums its couplings to the others by the heat flux, and we gave that sum's delta function a Gaussian's standard deviation of 1.1 meV, which is four spacings of the lower half of the modes. The modes have Bose–Einstein statistics, and the structure is frozen at every temperature. Anharmonicity, the long free paths of sound waves, any electrons' heat and a film's interfaces are left out.", "known_error": "It usually reads low, and it failed its check on films. For about 55 bulk oxide glasses at room temperature, it gave a median 0.8 of the measured value, and 0.65 to 1.1 for eight in ten. About a quarter of those were measured as diffusivities, which we multiplied by our own heat capacities. For 19 oxide and nitride films the median was 0.8 too, but that range was 0.5 to 1.6, and it predicted the changes between one laboratory's films no better than assuming none. In–Zn and In–Ga–Zn oxides read 0.45 to 0.75, and no oxide of Hf or Zr could be checked. Other temperatures are nearly unchecked, and the cold values can be much lower still, as Si₃N₄'s was at 100 K.", "at_300_k_w_per_m_k": 0.612, "along_x_y_and_z_at_300_k_w_per_m_k": [0.614, 0.607, 0.614], "by_temperature_w_per_m_k": {"100 K": 0.359, "150 K": 0.462, "200 K": 0.53, "250 K": 0.577, "300 K": 0.612, "400 K": 0.658, "500 K": 0.687, "600 K": 0.705}}, "dielectric_response": {"method": "Perturbation theory in r²SCAN+rVV10 by our DFT code, on a shifted 2×2×2 mesh, with the ions' part from the harmonic modes at Γ. One soft mode can dominate that part in a cell.", "known_error": "These weren't themselves checked against measurements. In 356 oxide cells both constants were a median 2% above those of a method in VASP, whose static constant erred by about 25% against measured oxides. That one was 1.6 to 1.8 times too high for five of nine films with much La or Zr, and only 0.4 to 0.6 of the four highest measured constants, those of Nb₂O₅, SrTa₂O₆, LaLuO₃ and a bismuth borate.", "electronic_dielectric_constant": 3.4, "static_dielectric_constant": 14.9, "mean_born_charges_e": {"La": 4.04, "O": -2.12, "Si": 3.21}}, "run_times": ["r²SCAN+rVV10 relaxation, perturbation theory with a field and Allen–Feldman sums in our DFT code (101 atoms): 644 s on 16 vCPUs (AMD EPYC)."]}